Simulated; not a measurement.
{"formula": "MgCdS2", "space_group": "P4/mmm", "property": "relaxed structure and formation energy", "method": {"name": "r²SCAN", "program": "dft", "known_error": "On compounds other than oxides and halides in our tests, it missed measured formation enthalpies by 0.06 eV per atom and volumes by 1.6% on average. Its competing phases and elements may have used any of our builds. Put on one zero, their energies agreed within 0.13 meV per atom in nine of ten, but about one magnetic run in fifty ended in another state."}, "notes": ["A learned potential took the relaxation's first steps, and DFT finished it. No distortion of lower symmetry was looked for, except any that an order of spins or orbitals brings, so the crystal may be unstable against one.", "The hull is built from a list of measured and predicted phases of these elements, in the same method. Most of those were relaxed by a learned potential and then loosely by DFT, which in a few left the potential's cell as it was.", "A label such as S1 counts that element's sites, in the structure's order.", "The formation energy is relative to hcp Mg, hcp Cd and orthorhombic S₈.", "The relaxed crystal is itself among the listed phases, one from the Materials Project."], "structure": {"cell": {"a": 3.782, "c": 5.355}, "sites": [["Mg", "1a", 0, 0, 0], ["Cd", "1d", 0.5, 0.5, 0.5], ["S", "1b", 0, 0, 0.5], ["S", "1c", 0.5, 0.5, 0]], "relaxed_in": "r²SCAN", "before_relaxation": {"source": "a calculated one from the Materials Project", "space_group": "P4/mmm", "cell": {"a": 3.808, "c": 5.386}, "sites": [["Mg", "1a", 0, 0, 0], ["Cd", "1d", 0.5, 0.5, 0.5], ["S", "1b", 0, 0, 0.5], ["S", "1c", 0.5, 0.5, 0]]}}, "values": {"formation_energy_eV_per_atom": -1.175, "energy_above_hull_meV_per_atom": 69, "cohesive_energy_eV_per_atom": 3.35, "band_gap_eV": 0.73, "gap_is_direct": false, "least_direct_gap_eV": 2.03, "density_g_per_cm3": 4.36, "volume_Å3_per_atom": 19.14, "magnetic_order": "none", "dimensions_of_bonding": 3, "is_polar": false, "nearest_neighbours_Å": {"Cd–S": 2.67, "Mg–S": 2.67}, "neighbours": {"Mg": "6 S (4 at 2.67 and 2 at 2.68 Å) [MgS₆ octahedron]", "Cd": "6 S (4 at 2.67 and 2 at 2.68 Å) [CdS₆ octahedron]", "S1": "4 Cd at 2.67 Å and 2 Mg at 2.68 Å", "S2": "4 Mg at 2.67 Å and 2 Cd at 2.68 Å"}, "shortest_distances_of_other_pairs_Å": {"Mg–Mg": 3.78, "Cd–Cd": 3.78, "Mg–Cd": 3.78}, "lowest_mixture_of_other_formulas": [{"formula": "CdS", "space_group": "P6_3mc", "share_of_atoms": 0.5, "formation_energy_eV_per_atom": -0.81, "structure_is_from": "the Materials Project"}, {"formula": "MgS", "space_group": "Fm-3m", "share_of_atoms": 0.5, "formation_energy_eV_per_atom": -1.677, "structure_is_from": "the Materials Project"}], "energy_above_that_mixture_meV_per_atom": 69}, "notes_on_the_results": {"notes": ["Through its 6 S, Mg shares edges with 4 Mg and 8 Cd, and corners with 6 Mg (Mg–S–Mg 180°). Through its 6 S, Cd shares edges with 8 Mg and 4 Cd, and corners with 6 Cd (Cd–S–Cd 180°).", "Another structure of this formula, one built by analogy in space group P-4m2, lies 51 meV per atom below the crystal. That structure has a formation energy of −1.226 eV per atom and 23.9 Å³ per atom, and is listed with 4 atoms in its primitive cell. On its own mesh of k-points, that structure's gap is 2.6 eV in r²SCAN.", "No moments survive from a start with parallel spins.", "The band gap is indirect, from R to M. The least direct gap lies at Γ.", "At its size, the gap in r²SCAN is typically 20 to 40% too narrow, by our tests, and can be under half the real one."]}, "run_times": {"relaxation_and_ground_state": ["The learned potential PET-MAD, first guess at the structure, which DFT may not use (4 atoms): 10 s on 4 vCPUs (Intel Xeon).", "r²SCAN single point, 3 runs (4 atoms): from 4 s (512 k-points) to 6 s (490 k-points) on 4 vCPUs, summing to 16 s.", "r²SCAN relaxation (4 atoms, 256 k-points, 4 steps): 8 s on 4 vCPUs (Intel Xeon).", "r²SCAN single point with band energies, 2 runs (4 atoms, 108 k-points): 5 s (bands at 20 k-points) and 8 s (bands at 90 k-points) on 4 vCPUs (Intel Xeon).", "Together these used 3.1 vCPU-minutes."]}}